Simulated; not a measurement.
{"formula": "Mn2NiPd5", "space_group": "I4/mmm", "property": "plasma frequency and Fermi velocity", "method": {"name": "r²SCAN", "program": "The DFT code and BoltzTraP2 26.3.1", "known_error": "In our tests on 28 metals, its plasma frequencies missed the measured ones by 13% in the median and were mostly too high, most of all in the magnets Fe and FeSn, at 1.7 and 2.6 times the measured."}, "notes": ["BoltzTraP2 interpolated the bands from 1063 irreducible k-points. The sums over the Fermi surface are at 300 K, without spin–orbit coupling. The plasma frequency is Drude's, unscreened. All electrons are taken to have one mean free path λ, which isn't calculated. Correlations that make electrons heavier are left out.", "These are the figures of the magnetic order that is given, and can change much with that order.", "The remaining notes are on the crystal's structure and ground state.", "r²SCAN can give a metal moments that are too large, or that the real one lacks, and can choose the wrong order."], "values": {"plasma_frequency_eV": 5.72, "rms_fermi_velocity_1e5_m_per_s": 5.24, "resistivity_times_mean_free_path_1e-16_ohm_m2": 9.7, "lowest_plasma_frequency_eV": 5.69, "highest_plasma_frequency_eV": 5.78, "resistivity_times_mean_free_path_along_best_axis_1e-16_ohm_m2": 9.24, "resistivity_times_mean_free_path_along_worst_axis_1e-16_ohm_m2": 9.96, "spin_polarisation_of_current_percent": 34}, "structure": {"cell": {"a": 5.499, "c": 7.561}, "sites": [["Mn", "4c", 0, 0.5, 0], ["Ni", "2a", 0, 0, 0], ["Pd", "2b", 0, 0, 0.5], ["Pd", "8f", 0.25, 0.25, 0.25]], "relaxed_in": "r²SCAN", "starting_structure": "a calculated one from the Alexandria database"}, "ground_state": {"method": "r²SCAN", "program": "dft", "energy_above_hull_meV_per_atom": 43, "magnetic_order": "ferromagnetic"}, "notes_on_the_results": {"notes": ["The plasma frequency is 5.69 eV in the ab plane and 5.78 along c, with a root mean square of 5.72.", "The resistivity times λ is 9.96 × 10⁻¹⁶ Ω m² in the ab plane and 9.24 along c, with a harmonic mean of 9.70.", "The mean plasma frequency is 4.67 eV for the majority spin and 3.29 eV for the minority spin, which add in squares. In these sums the two spins have 0.13 and 0.53 states per eV and atom, with root-mean-square velocities of 9.76 and 3.36 × 10⁵ m/s. With one relaxation time, the current's spin polarisation is 34%, in favour of the majority spin."]}, "run_times": {"this_property": ["r²SCAN single point with band energies, 9 runs (8 atoms, 9×9×9 k-mesh, spin-polarised): from 13 s (bands at 66 k-points) to 33 s (bands at 320 k-points) on 16 vCPUs (AMD EPYC), summing to 3.4 min.", "BoltzTraP2, band interpolation and Boltzmann transport, 4 runs (8 atoms, 17 bands): from 22 s (66 irreducible k-points) to 40 s (1,063 irreducible k-points) on 4 vCPUs (AMD EPYC), summing to 1.9 min.", "Together these used 62 vCPU-minutes."]}}